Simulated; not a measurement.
{"material": "amorphous Si₅₇Ca₄₃ oxynitride with 31% N", "nominal_atomic_percent": {"Ca": 18.23, "N": 17.86, "O": 39.75, "Si": 24.16}, "how_its_cells_were_made": "The learned potential PET-MAD-S 1.6 cooled 6 melts of about 101 atoms (starting temperature 3600 to 4200 K) at 78 to 92 K/ps, with its pressure corrected to DFT's, to 45% of their starting temperature, and then to 300 K in a few ps. VASP, in r²SCAN+rVV10 without spin, then relaxed each glass's atoms and volume at 0 K. Springs kept the hot anions from pairing. So fast a quench leaves more disorder than a real glass has, and the composition may really crystallise or unmix.", "cell": "Number 4 of 6. One cell's values scatter about the glass's.", "atoms_in_the_cell": {"Ca": 18, "N": 18, "O": 39, "Si": 24}, "structure": {"method": "A learned potential's quench, last relaxed in r²SCAN+rVV10 by our DFT code.", "cubic_cell_side_angstrom": 10.868, "positions_angstrom": {"Ca": [[10.41, 4.58, 2.07], [5.56, 9.67, 6.83], [1.68, 9.26, 4.91], [8.44, 0.79, 7.75], [0.71, 7.64, 8.94], [0.13, 3.19, 7.65], [10.01, 1.15, 2.58], [10.68, 6.11, 5.87], [3.16, 9.35, 10.8], [3.81, 3.58, 8.64], [7.14, 2.34, 2.5], [7.36, 6.34, 4.31], [8.42, 10.02, 0.73], [3.2, 7.5, 2.86], [7.61, 4.21, 7.49], [7.21, 5.99, 0.28], [0.66, 1.52, 10.51], [5.62, 2.01, 5.8]], "N": [[1.57, 0.22, 6.32], [5.95, 0.92, 7.78], [4.94, 5.01, 10.21], [7.06, 8.7, 8.48], [4.85, 9.07, 2.35], [10.65, 5.36, 10.67], [8.34, 6.16, 9.07], [4.27, 3.23, 1.52], [7.09, 3.59, 0.48], [2.67, 0.85, 1.08], [4.92, 2.03, 10.31], [9.08, 3.46, 9.15], [9.95, 8.47, 2.02], [6.82, 8.35, 0.46], [1.08, 1.02, 3.62], [5.9, 10.74, 4.53], [6.75, 6.43, 6.8], [7.65, 1.09, 10.09]], "O": [[10.26, 8.58, 4.8], [10.78, 5.42, 8.07], [7.8, 2.34, 5.91], [9.54, 2.47, 0.8], [3.46, 7.92, 5.19], [2.19, 5.37, 5.46], [1.93, 4.64, 0.96], [1.63, 9.85, 8.79], [1.05, 7.15, 3.59], [3.88, 6.26, 7.23], [10.67, 10.67, 0.81], [1.6, 2.87, 5.71], [3.95, 3.46, 4.69], [10.84, 1.07, 8.44], [5.08, 5.82, 4.99], [9.52, 6.23, 3.66], [10.23, 9.8, 7.25], [3.87, 5.3, 2.89], [1.86, 3.81, 3.23], [5.28, 0.86, 2.01], [6.36, 3.95, 3.78], [1.68, 9.57, 2.34], [2.45, 5.98, 9.59], [1.64, 3.49, 9.48], [3.41, 0.02, 3.68], [9.53, 4.2, 5.98], [10.23, 1.69, 5.59], [5.35, 10.24, 9.97], [7.3, 8.61, 3.39], [8.11, 0.17, 2.97], [9.16, 3.05, 3.56], [8.16, 9.91, 5.59], [4.69, 7.75, 9.53], [1.45, 7.49, 6.75], [9.0, 7.6, 6.8], [3.55, 7.08, 0.78], [6.29, 6.55, 2.35], [5.33, 4.1, 7.04], [1.11, 8.41, 0.1]], "Si": [[4.18, 1.59, 0.98], [10.38, 7.58, 3.34], [2.78, 6.83, 6.15], [2.19, 0.28, 2.61], [9.42, 9.0, 6.11], [7.73, 7.24, 7.93], [6.22, 8.15, 2.06], [0.78, 10.7, 7.74], [1.36, 4.9, 10.29], [9.67, 5.13, 9.29], [2.38, 3.91, 4.78], [6.08, 8.72, 9.86], [3.97, 6.41, 10.29], [9.13, 2.87, 5.17], [6.02, 0.88, 9.46], [4.91, 10.52, 3.16], [5.43, 3.62, 0.17], [3.0, 4.19, 2.04], [5.3, 5.68, 6.63], [4.94, 4.61, 3.94], [7.39, 10.11, 4.09], [8.34, 2.65, 10.51], [0.96, 1.34, 5.25], [0.38, 9.2, 1.27]]}}, "density": {"method": "The volume that VASP's r²SCAN+rVV10 gave after the learned potential's quench.", "known_error": "It was 4% from the measured density (root mean square) in 45 oxide glasses and dense films.", "g_per_cm3": 2.94}, "thermal_conductivity": {"method": "Calculated by the harmonic theory of Allen and Feldman, in r²SCAN+rVV10 without spin, by our plane-wave PAW DFT code. That relaxed the cell's atoms again at its volume, to 0.003 eV/Å, and found its force constants by perturbation theory, at 500 eV and Γ. They were interpolated to 4×4×4 wavevectors, with the long-ranged forces of the Born charges. A mode's diffusivity sums its couplings to the others by the heat flux, and we gave that sum's delta function a Gaussian's standard deviation of 1.3 meV, which is four spacings of the lower half of the modes. The modes have Bose–Einstein statistics, and the structure is frozen at every temperature. Anharmonicity, the long free paths of sound waves, any electrons' heat and a film's interfaces are left out.", "known_error": "It usually reads low, and it failed its check on films. For about 55 bulk oxide glasses at room temperature, it gave a median 0.8 of the measured value, and 0.65 to 1.1 for eight in ten. About a quarter of those were measured as diffusivities, which we multiplied by our own heat capacities. For 19 oxide and nitride films the median was 0.8 too, but that range was 0.5 to 1.6, and it predicted the changes between one laboratory's films no better than assuming none. In–Zn and In–Ga–Zn oxides read 0.45 to 0.75, and no oxide of Hf or Zr could be checked. Other temperatures are nearly unchecked, and the cold values can be much lower still, as Si₃N₄'s was at 100 K.", "at_300_k_w_per_m_k": 0.956, "along_x_y_and_z_at_300_k_w_per_m_k": [0.99, 0.981, 0.896], "by_temperature_w_per_m_k": {"100 K": 0.478, "150 K": 0.672, "200 K": 0.802, "250 K": 0.891, "300 K": 0.956, "400 K": 1.04, "500 K": 1.09, "600 K": 1.12}}, "dielectric_response": {"method": "Perturbation theory in r²SCAN+rVV10 by our DFT code, on a shifted 2×2×2 mesh, with the ions' part from the harmonic modes at Γ. One soft mode can dominate that part in a cell.", "known_error": "These weren't themselves checked against measurements. In 356 oxide cells both constants were a median 2% above those of a method in VASP, whose static constant erred by about 25% against measured oxides. That one was 1.6 to 1.8 times too high for five of nine films with much La or Zr, and only 0.4 to 0.6 of the four highest measured constants, those of Nb₂O₅, SrTa₂O₆, LaLuO₃ and a bismuth borate.", "electronic_dielectric_constant": 3.2, "static_dielectric_constant": 10.8, "mean_born_charges_e": {"Ca": 2.37, "N": -2.29, "O": -1.94, "Si": 3.09}}, "run_times": ["r²SCAN+rVV10 relaxation, perturbation theory with a field and Allen–Feldman sums in our DFT code (99 atoms): 416 s on 16 vCPUs (AMD EPYC)."]}